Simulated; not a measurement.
{"formula": "Dy2Tl", "space_group": "Pmmn", "property": "orbital make-up of the electronic states", "method": {"name": "r²SCAN, with Löwdin's projections of the states", "program": "our DFT code", "known_error": "In our tests on 61 crystals, our DFT code and VASP agreed within 0.05 eV on a centre and 1 point on a share nine times in ten, but another choice of orbitals often changes a share by 10 to 60% of itself, and typically moves a centre by 0.1 eV, or by 0.3 for an early metal's d and 0.7 for a metal's p."}, "notes": ["Our DFT code projects the states on free atoms' orbitals, made orthogonal by Löwdin's method, and our own script averages over energy, so counts and shares are approximate.", "A shell's centre is the mean energy of the middle 80% of its filled states, over all its element's atoms, and its marks are the means around their 10% and 90% points. Its count includes its share of the bonds, so a formally empty shell has one too.", "Energies are from the Fermi level, and states are counted down to −17 eV. A shell may have gaps between its marks, so its centre is a mean and needn't be a level. Weight in a distant band can pull a mark far out, and the centre too.", "Densities of states are of both spins, and are converged to about 5%, except beside narrow peaks and in dips. Those at the Fermi level are averaged over about 0.1 eV, so beside a steep edge they take in its tail.", "The rest of the states lies in shells that aren't named, such as most elements' outer s, or in no orbital, as between the atoms. Most metals' empty p shells aren't projected on, so their neighbours' counts and shares take in part of that weight.", "The d shell of Dy is wide enough to take in part of the neighbours' states, so its weight in the filled states and at the Fermi level can be too high.", "These states are calculated without spin–orbit coupling, which would split Tl 6p.", "The remaining notes are on the crystal's structure and ground state.", "Dy is calculated as trivalent, with its 4f electrons held in the core, so their moment and levels are left out. Its PAW file is pslibrary's, regenerated with an added f projector that was set by agreement with VASP.", "The ground state's values with spin–orbit coupling are our DFT code's without it, plus the changes that VASP finds in r²SCAN, since our DFT code can't add it with our PAW files that hold 4f electrons in the core."], "caution": "The crystal's structure or ground state is in some doubt; see the notes after the results.", "values": {"filled_shells": {"Dy 5d": {"electrons_per_atom": 2.0, "centre_eV": -1.51, "lower_mark_eV": -5.4, "upper_mark_eV": -0.3}, "Tl 6s": {"electrons_per_atom": 1.3, "centre_eV": -7.01, "lower_mark_eV": -7.7, "upper_mark_eV": -5.5}, "Tl 6p": {"electrons_per_atom": 2.5, "centre_eV": -1.75, "lower_mark_eV": -3.3, "upper_mark_eV": -0.6}}, "states_at_the_fermi_level_per_eV_per_atom": 0.46, "mean_states_per_eV_per_atom_in_ranges_from_the_fermi_level": {"−1.5 to 0 eV": 0.86, "−0.3 to 0 eV": 0.65, "0 to 0.3 eV": 0.53, "0 to 1.5 eV": 0.84}, "shares_at_the_fermi_level_percent": {"Dy 5d": 81, "Tl 6p": 13, "Tl 6s": 1, "the rest": 5}, "states_at_the_fermi_level_per_eV_per_atom_of_its_element": {"Dy 5d": 0.57, "Tl 6s": 0.007, "Tl 6p": 0.18}}, "structure": {"origin_choice": 2, "cell": {"a": 5.39, "b": 6.694, "c": 9.235}, "sites": [["Dy", "2a", 0.25, 0.25, 0.078], ["Dy", "2b", 0.25, 0.75, 0.408], ["Dy", "4e", 0.25, 0.5126, 0.7421], ["Tl", "2a", 0.25, 0.25, 0.4163], ["Tl", "2b", 0.25, 0.75, 0.0782]], "relaxed_in": "r²SCAN", "starting_structure": "a measured one from the Crystallography Open Database"}, "ground_state": {"method": "r²SCAN", "program": "our DFT code", "energy_above_hull_meV_per_atom": 19, "magnetic_order_without_4f_moments": "ferromagnetic", "kind_of_order_is_decided_in_this_method": false}, "notes_on_the_results": {"notes": ["Within 1.5 eV of the Fermi level the density of states, per eV and atom and averaged over about 0.1 eV, is highest (1.44) at −1.05 eV. It stays above half of that from −1.73 to −0.78 eV, which reaches beyond those 1.5 eV. Within 1.5 eV of the Fermi level it is lowest (0.46) at the Fermi level.", "The remaining notes are on the crystal's structure and ground state.", "The crystal's relaxation began in space group P6_3/mmc with 6 atoms in the primitive cell, and didn't keep that symmetry.", "The magnetic order is undecided, since the lowest states are too close to rank with confidence. DFT often gives a metal weak moments, outside its 4f shells, that the real one lacks, so this one's may not be real.", "Its lanthanide's own metal may have a lower magnetic order or stacking than we have counted, which could raise the energy above the hull slightly."]}, "run_times": {"this_property": ["Our DFT code, r²SCAN single point with density of states (24 atoms, 126 k-points, 480-point k-mesh for the density of states, spin-polarised): 33 min on 16 vCPUs (AMD EPYC)."]}}